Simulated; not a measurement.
{"formula": "Ba3Zn2As4", "space_group": "C2/m", "property": "electric field gradients and quadrupole couplings", "method": {"name": "r²SCAN+rVV10", "program": "dft", "known_error": "These runs use's own PAW data, which differ from the ground state's."}, "notes": ["The gradients are for atoms at rest. Vzz is the tensor's principal value of largest size. A coupling is the size of eQVzz/h, for the isotope's tabulated quadrupole moment Q (Stone, IAEA, INDC(NDS)-0833, 2021). A site's number counts its element's sites in the structure's order."], "caution": "Some of these results are doubtful; see the notes after them.", "values": {"sites": {"Ba1": {"Vzz_1e21_V_per_m2": -9.29, "asymmetry": 0.64, "isotope": "137Ba", "quadrupole_coupling_size_MHz": 53.0, "highest_NQR_line_MHz": 28.2}, "Ba2": {"Vzz_1e21_V_per_m2": 3.19, "asymmetry": 0.33, "isotope": "137Ba", "quadrupole_coupling_size_MHz": 18.2, "highest_NQR_line_MHz": 9.27}, "Zn": {"Vzz_1e21_V_per_m2": 1.83, "asymmetry": 0.77, "isotope": "67Zn", "quadrupole_coupling_size_MHz": 5.39, "highest_NQR_line_MHz": 1.48}, "As1": {"Vzz_1e21_V_per_m2": 6.62, "asymmetry": 0.29, "Vzz_axis": "along b", "isotope": "75As", "quadrupole_coupling_size_MHz": 49.7, "highest_NQR_line_MHz": 25.2}, "As2": {"Vzz_1e21_V_per_m2": 27.3, "asymmetry": 0.59, "Vzz_axis": "towards a neighbouring As", "isotope": "75As", "quadrupole_coupling_size_MHz": 205, "highest_NQR_line_MHz": 108}}}, "structure": {"cell": {"a": 16.849, "b": 4.464, "c": 7.203, "beta": 113.34}, "sites": [["Ba", "2a", 0, 0, 0], ["Ba", "4i", 0.1444, 0, 0.5829], ["Zn", "4i", 0.3295, 0, 0.0394], ["As", "4i", 0.2063, 0, 0.1628], ["As", "4i", 0.4886, 0, 0.3198]], "relaxed_in": "r²SCAN+rVV10", "starting_structure": "a measured one from the Crystallography Open Database"}, "ground_state": {"method": "r²SCAN+rVV10", "program": "dft", "energy_above_hull_meV_per_atom": 3, "magnetic_order": "none"}, "notes_on_the_results": {"notes": ["By Löwdin's projections in the DFT code, As1's p orbital along the axis of Vzz holds 1.40 electrons, and the two across it 1.44 each on average; As2's p orbital along the axis of Vzz holds 0.98 electrons, and the two across it 1.43 each on average. These counts move charge from anions to cations, so they compare only between sites with like neighbours, and to about 0.03 electron. In our tests such counts followed large changes of a gradient, but not always those of about 10%.", "At Ba1, Ba2 and Zn, a coarser mesh of k-points may change the gradient by up to a quarter, or by 0.04 × 10²¹ V/m² where it is small.", "The remaining notes are on the crystal's structure and ground state.", "The ground state's bands, in r²SCAN+rVV10, touch or overlap only slightly, and that functional can close a real gap."]}, "run_times": {"this_property": ["r²SCAN+rVV10 single point with electric field gradients (9 atoms, 1,728 k-points): 85 s on 16 vCPUs (Intel Xeon).", "r²SCAN+rVV10 single point with electric field gradients on a coarser k-mesh as a check (9 atoms, 972 k-points): 3.2 min on 4 vCPUs (Intel Xeon).", "r²SCAN+rVV10 single point (9 atoms, 160 k-points): 32 s on 4 vCPUs (AMD EPYC).", "Together these used 38 vCPU-minutes."]}}